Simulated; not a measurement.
{"formula": "Sc3Mg2Pd2", "space_group": "C2/m", "property": "Bader charges", "method": {"name": "r²SCAN, with Bader's analysis of the density", "program": "our DFT code", "known_error": "In our tests on over 100 crystals, our DFT code's and VASP's mean charges of an element differed by 0.01 e in the median, and by about 0.3 e at most, in perchlorates, where our DFT code's match a calculation with all the electrons."}, "notes": ["Sites are numbered by element in the order of the structure's list, and are given only where an element's atoms differ by 0.05 e or more.", "A Bader charge is not an oxidation state: in a salt it's usually smaller, and in an alloy it also counts how the atoms share the space.", "Our own script averages the atoms' charges, and gives any maximum of the density on a bond between two like atoms of a non-metal or metalloid to those atoms.", "Electrons between the atoms, as in an electride, count as an atom's unless the density has a maximum there."], "values": {"mean_charges_e": {"Sc": 1.2, "Mg": 0.97, "Pd": -2.77}, "charges_of_unlike_sites_e": {"Sc1": 1.36, "Sc2": 1.12}, "mean_basin_volumes_Å3": {"Sc": 15.3, "Mg": 12.5, "Pd": 37.1}}, "structure": {"cell": {"a": 11.831, "b": 3.343, "c": 8.235, "beta": 116.96}, "sites": [["Sc", "2a", 0, 0, 0], ["Sc", "4i", 0.1127, 0, 0.4449], ["Mg", "4i", 0.3447, 0, 0.1786], ["Pd", "4i", 0.3244, 0, 0.7647]], "relaxed_in": "r²SCAN", "starting_structure": "a calculated one from the Alexandria database"}, "ground_state": {"method": "r²SCAN", "program": "our DFT code", "energy_above_hull_meV_per_atom": 57, "magnetic_order": "none"}, "run_times": {"this_property": ["Our DFT code, r²SCAN single point with Bader charges (7 atoms, 735 k-points): 11 s on 16 vCPUs (AMD EPYC)."]}}